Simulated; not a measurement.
{"material": "Cmcm NbB(010) on Fm-3m NdS(100)", "family": "joints between two conductors", "design": {"substrate": "NdS", "film": "NbB", "fit": 1}, "method": "One abrupt interface between two stoichiometric slabs in vacuum, at 0 K, with the film strained to the substrate. Indices are on the axes of each space group's standard setting. Each crystal was relaxed beforehand in r²SCAN+rVV10 in VASP. The learned potential PET-MAD ranked its faces and endings, and with D3 chose the arrangement, and but for magnetic metals and some other magnets set the film's thinning and inner displacements and each slab's far face, which DFT holds as they are. r²SCAN+rVV10 in our DFT code (PAW, 480 eV, dipole correction) relaxed up to 6 Å on each side of the interface, and the same atoms of each slab alone, for up to three pairs of endings. The values are those of the pair with the highest work of separation less the cost of its two cuts, which is the potential's less what the bare slabs gain in DFT.", "check_against_measurements": {"summary": "The works were compared with published values for 30 pairs. The 6 pairs of solid elements, whose values rest on estimated surface energies, were 0.27 J/m² off (root mean square), but the 24 of a metal on a carbide, nitride or boride, mostly measured as liquid drops and then raised by 28% (the median by which the solid metals' calculated surface energies exceed their liquids' measured surface tensions), were 1.3 J/m² too high on average, and their differences hardly beat predicting none (1.15 against 1.26 J/m²). The work functions of 41 faces, nearly all of elements, were 0.31 eV off, and 0.11 eV too low on average. Works between other compounds, and the distance, are unchecked. About a fifth of the library was added after this comparison: most of its magnets, ordered alloys and semimetals, every crystal of over 24 atoms, and those with Pr, Nd or a noble gas.", "properties": {"work of separation": {"bar": "missed, with an error in a change of 1.18 J/m², against a bar of 0.45 and 1.44 for predicting no change", "least_change_taken_as_resolved": "1.45 J/m²"}, "contact potential": {"bar": "missed, with an error in a change of 0.41 eV, against a bar of 0.30 and 0.82 for predicting no change", "least_change_taken_as_resolved": "0.45 eV"}}}, "warnings": ["The 4f electrons of Nd are held in the core, as for a trivalent atom, by pslibrary's PAW files with an added f projector that was set by agreement with VASP.", "Nothing tests how far the two crystals would react in time, or whether this interface could be grown. Other faces, endings or oxygen contents can give very different values."], "substrate": {"formula": "NdS", "space_group": "Fm-3m", "lattice_lengths_A": [5.735, 5.735, 5.735], "face": "(100)", "cells_in_the_ending": 1, "outer_planes_before_relaxing": "NdS, NdS at 2.9 Å", "on_the_relaxed_bare_face": "each element's outermost atom lies at a depth of 0.0 Å for S and 0.3 Å for Nd", "bare_work_function_eV": 2.28}, "film": {"formula": "NbB", "space_group": "Cmcm", "lattice_lengths_A": [3.292, 8.725, 3.164], "face": "(010)", "cells_in_the_ending": 1, "outer_planes_before_relaxing": "Nb, B at 0.8 Å, B at 1.8 Å, Nb at 2.5 Å", "on_the_relaxed_bare_face": "each element's outermost atom lies at a depth of 0.0 Å for Nb and 0.8 Å for B", "note": "The lattice lengths are the unstrained crystal's, and the bare levels the strained film's.", "bare_work_function_eV": 4.17}, "fit": "8 cells of NbB(010) on 5 of NdS(100), with [10-1] along [01-3], in 82.2 Å² and 146 atoms; the film is strained by +1.3% and −2.6% in the plane and +0.5% along its normal", "values": {"work_of_separation_J_per_m2": 1.96, "shortest_distance_across_A": 2.48, "contact_potential_eV": 1.89}, "standard_errors": {}, "definitions": {"work_of_separation_J_per_m2": "The energy to part the interface into two relaxed slabs, with the film still strained.", "shortest_distance_across_A": "The shortest distance between an atom of the substrate and one of the film.", "contact_potential_eV": "The film's work function less the substrate's, on the bare faces that join."}, "search": ["the learned potential PET-MAD, with D3's dispersion, relaxed 32 placings, and has a work of separation of 2.07 J/m² for this one", "NdS ends, before relaxing and in one cell of its face, in NdS, NdS at 2.9 Å", "NbB ends, before relaxing and in one cell of its face, in Nb, B at 0.8 Å, B at 1.8 Å, Nb at 2.5 Å", "the potential has no spin, and was given La in place of Nd"], "other_endings": [], "bonding": "shortest distance across 2.48 Å (Nb–S, the film's atom first); contacts within 1.17 times their covalent radii and 0.7 Å of both atoms' shortest: Nb–S 10.9 per nm² at 2.48–3.01 Å, Nb–Nd 10.9 per nm² at 2.63–3.30 Å", "structure": {"cell_A": [[4.056, 8.111, 0.0], [-8.111, 4.056, 0.0], [0.0, 0.0, 40.32]], "symbols": "Nd S Nd S Nd S Nd S Nd S Nd S Nd S Nd S Nd S Nd S Nd S Nd S Nd S Nd S Nd S Nd S Nd S Nd S Nd S Nd S Nd S Nd S Nd S Nd S Nd S Nb B B Nb Nb B B Nb Nb B B Nb Nb B B Nb Nb B B Nb Nb B B Nb Nb B B Nb Nb B B Nb Nb B B Nb Nb B B Nb Nb B B Nb Nb B B Nb Nb B B Nb Nb B B Nb Nb B B Nb Nb B B Nb Nb B B Nb Nb B B Nb Nb B B Nb Nb B B Nb Nb B B Nb Nb B B Nb Nb B B Nb Nb B B Nb", "substrate_atoms": 50, "positions_from_the_learned_potential_A": [[-4.06, 4.06, 7.58], [-2.03, 6.09, 7.32], [-2.03, 6.09, 10.39], [-4.06, 4.06, 10.41], [-4.06, 4.06, 13.35], [-2.03, 6.08, 13.35], [-2.03, 6.08, 16.36], [-4.05, 8.11, 16.38], [-4.05, 3.96, 19.14], [-2.01, 6.02, 19.46], [-4.06, 8.12, 7.58], [-2.03, 10.15, 7.32], [-2.03, 10.14, 10.39], [-4.06, 8.12, 10.41], [-4.06, 8.11, 13.35], [-2.03, 10.14, 13.35], [-2.03, 10.13, 16.36], [-4.05, 12.15, 16.24], [-4.05, 8.1, 19.36], [-1.98, 10.15, 19.45], [-0.0, 0.01, 7.58], [-6.08, 6.09, 7.32], [-6.08, 6.09, 10.39], [-0.0, 0.01, 10.41], [0.0, 0.0, 13.35], [-6.08, 6.08, 13.35], [-6.08, 6.09, 16.36], [0.01, 4.06, 16.25], [-0.01, 0.08, 19.13], [-6.13, 6.05, 19.47], [-0.0, 4.06, 7.58], [2.03, 6.09, 7.32], [2.03, 6.09, 10.39], [-0.0, 4.06, 10.41], [-0.0, 4.06, 13.35], [2.03, 6.08, 13.35], [2.03, 6.08, 16.35], [-0.01, 8.1, 16.25], [-0.08, 4.05, 19.15], [2.02, 6.12, 19.43], [-0.0, 8.12, 7.58], [-2.03, 2.04, 7.32], [-2.03, 2.03, 10.39], [-0.0, 8.12, 10.41], [-0.0, 8.11, 13.35], [-2.03, 2.03, 13.35], [-2.03, 2.03, 16.26], [-4.06, 4.06, 16.25], [0.09, 8.11, 19.16], [-2.03, 2.02, 19.12], [-3.56, 6.59, 33.0], [-1.54, 5.57, 32.25], [-2.04, 7.09, 31.26], [-3.06, 5.07, 30.5], [-2.04, 7.09, 28.68], [-0.01, 6.08, 27.92], [-3.56, 6.59, 26.89], [-1.53, 5.57, 26.14], [-3.55, 6.58, 24.34], [-1.52, 5.58, 23.54], [-2.01, 7.13, 22.62], [-0.02, 6.08, 21.74], [-1.53, 10.64, 33.0], [0.49, 9.63, 32.25], [-4.07, 3.04, 31.26], [-1.03, 9.12, 30.5], [-4.07, 3.04, 28.68], [-2.04, 2.03, 27.92], [-1.54, 10.64, 26.89], [0.5, 9.63, 26.13], [-1.52, 10.66, 24.3], [0.49, 9.65, 23.46], [-4.05, 3.08, 22.49], [-2.04, 2.02, 21.65], [-2.55, 3.54, 33.0], [-0.52, 2.53, 32.25], [-1.03, 4.05, 31.26], [-2.04, 2.02, 30.5], [-1.03, 4.05, 28.68], [1.0, 3.04, 27.92], [-2.55, 3.55, 26.89], [-0.53, 2.53, 26.13], [-2.54, 3.54, 24.26], [-0.52, 2.51, 23.46], [-0.99, 4.02, 22.49], [1.11, 2.94, 21.77], [0.49, 4.56, 33.0], [-5.59, 7.6, 32.25], [2.01, 5.07, 31.26], [1.0, 3.04, 30.5], [2.01, 5.07, 28.68], [-4.07, 8.11, 27.92], [0.49, 4.56, 26.89], [-5.6, 7.6, 26.15], [0.47, 4.55, 24.31], [-5.61, 7.58, 23.62], [1.97, 5.03, 22.62], [-4.07, 8.11, 21.99], [-0.52, 7.6, 33.0], [1.51, 6.58, 32.25], [1.0, 8.11, 31.26], [-0.01, 6.08, 30.5], [1.0, 8.11, 28.68], [3.03, 7.09, 27.92], [-0.52, 7.6, 26.89], [1.5, 6.59, 26.14], [-0.5, 7.61, 24.3], [1.49, 6.58, 23.54], [0.95, 8.14, 22.48], [2.95, 6.99, 21.75], [2.52, 8.61, 33.0], [-3.56, 11.65, 32.25], [-0.01, 1.01, 31.26], [3.03, 7.09, 30.5], [-0.02, 1.01, 28.68], [-6.1, 4.05, 27.92], [2.52, 8.61, 26.89], [-3.57, 11.66, 26.13], [2.51, 8.62, 24.26], [-3.57, 11.66, 23.49], [-0.04, 0.97, 22.49], [-6.09, 4.06, 21.69], [-6.6, 5.57, 33.0], [-4.58, 4.56, 32.25], [-5.08, 6.08, 31.26], [-6.1, 4.05, 30.5], [-5.08, 6.08, 28.68], [-3.06, 5.07, 27.92], [-6.6, 5.57, 26.89], [-4.58, 4.56, 26.14], [-6.63, 5.55, 24.3], [-4.57, 4.55, 23.5], [-5.05, 6.04, 22.62], [-2.97, 5.17, 21.76], [-4.58, 9.63, 33.0], [-2.55, 8.61, 32.25], [-3.06, 10.14, 31.26], [-4.07, 8.11, 30.5], [-3.06, 10.14, 28.68], [-1.03, 9.12, 27.92], [-4.58, 9.63, 26.89], [-2.54, 8.62, 26.14], [-4.59, 9.64, 24.33], [-2.53, 8.64, 23.62], [-3.08, 10.17, 22.62], [-1.14, 9.22, 21.76]], "relaxed_positions_A": [[-4.06, 4.06, 7.58], [-2.03, 6.09, 7.32], [-2.03, 6.09, 10.39], [-4.06, 4.06, 10.41], [-4.06, 4.06, 13.35], [-2.03, 6.08, 13.35], [-2.02, 6.07, 16.32], [-4.06, 8.11, 16.28], [-4.03, 3.94, 18.95], [-1.99, 6.05, 19.33], [-4.06, 8.12, 7.58], [-2.03, 10.15, 7.32], [-2.03, 10.14, 10.39], [-4.06, 8.12, 10.41], [-4.06, 8.11, 13.35], [-2.03, 10.14, 13.35], [-2.02, 10.15, 16.32], [-4.06, 12.14, 16.14], [-4.06, 8.1, 19.16], [-1.99, 10.18, 19.32], [-0.0, 0.01, 7.58], [-6.08, 6.09, 7.32], [-6.08, 6.09, 10.39], [-0.0, 0.01, 10.41], [0.0, 0.0, 13.35], [-6.08, 6.08, 13.35], [-6.09, 6.06, 16.32], [0.03, 4.05, 16.16], [-0.04, 0.11, 18.95], [-6.13, 6.03, 19.32], [-0.0, 4.06, 7.58], [2.03, 6.09, 7.32], [2.03, 6.09, 10.39], [-0.0, 4.06, 10.41], [0.0, 4.06, 13.35], [2.03, 6.08, 13.35], [2.02, 6.09, 16.32], [-0.03, 8.11, 16.16], [-0.12, 4.02, 18.99], [1.99, 6.11, 19.32], [-0.0, 8.12, 7.58], [-2.03, 2.04, 7.32], [-2.03, 2.03, 10.39], [-0.0, 8.12, 10.41], [0.0, 8.11, 13.35], [-2.03, 2.03, 13.35], [-2.03, 2.03, 16.25], [-4.06, 4.08, 16.14], [0.12, 8.14, 19.0], [-2.03, 2.03, 19.0], [-3.56, 6.59, 32.86], [-1.53, 5.57, 32.12], [-2.04, 7.09, 31.12], [-3.05, 5.07, 30.36], [-2.04, 7.09, 28.54], [-0.01, 6.08, 27.79], [-3.56, 6.59, 26.76], [-1.53, 5.57, 26.0], [-3.55, 6.57, 24.19], [-1.53, 5.57, 23.37], [-2.01, 7.13, 22.46], [-0.02, 6.08, 21.56], [-1.53, 10.64, 32.86], [0.49, 9.63, 32.12], [-4.07, 3.04, 31.12], [-1.03, 9.12, 30.36], [-4.07, 3.04, 28.54], [-2.04, 2.02, 27.79], [-1.54, 10.64, 26.76], [0.5, 9.63, 26.0], [-1.52, 10.65, 24.15], [0.49, 9.64, 23.3], [-4.04, 3.08, 22.34], [-2.04, 2.02, 21.48], [-2.55, 3.54, 32.86], [-0.52, 2.53, 32.12], [-1.03, 4.05, 31.12], [-2.04, 2.02, 30.36], [-1.03, 4.05, 28.54], [1.0, 3.04, 27.79], [-2.55, 3.54, 26.76], [-0.52, 2.53, 26.0], [-2.54, 3.54, 24.12], [-0.52, 2.52, 23.3], [-1.0, 4.02, 22.33], [1.11, 2.97, 21.62], [0.49, 4.56, 32.86], [-5.59, 7.6, 32.12], [2.01, 5.07, 31.12], [1.0, 3.04, 30.36], [2.01, 5.07, 28.54], [-4.07, 8.11, 27.79], [0.49, 4.56, 26.76], [-5.6, 7.6, 26.01], [0.47, 4.55, 24.15], [-5.6, 7.59, 23.45], [1.98, 5.03, 22.46], [-4.07, 8.11, 21.79], [-0.52, 7.6, 32.86], [1.51, 6.58, 32.12], [1.0, 8.11, 31.12], [-0.01, 6.08, 30.36], [1.0, 8.11, 28.54], [3.03, 7.09, 27.79], [-0.52, 7.6, 26.76], [1.5, 6.59, 26.0], [-0.5, 7.61, 24.15], [1.5, 6.59, 23.37], [0.97, 8.14, 22.33], [2.99, 7.0, 21.6], [2.52, 8.61, 32.86], [-3.56, 11.65, 32.12], [-0.01, 1.01, 31.12], [3.03, 7.09, 30.36], [-0.01, 1.01, 28.54], [-6.1, 4.05, 27.79], [2.52, 8.61, 26.76], [-3.57, 11.66, 26.0], [2.52, 8.62, 24.12], [-3.57, 11.66, 23.34], [-0.04, 0.97, 22.35], [-6.1, 4.06, 21.51], [-6.6, 5.57, 32.86], [-4.58, 4.56, 32.12], [-5.08, 6.08, 31.12], [-6.1, 4.05, 30.36], [-5.08, 6.08, 28.54], [-3.06, 5.07, 27.79], [-6.6, 5.57, 26.76], [-4.57, 4.55, 26.0], [-6.62, 5.56, 24.15], [-4.57, 4.55, 23.34], [-5.05, 6.04, 22.46], [-3.01, 5.16, 21.61], [-4.58, 9.63, 32.86], [-2.55, 8.61, 32.12], [-3.06, 10.14, 31.12], [-4.07, 8.11, 30.36], [-3.06, 10.14, 28.54], [-1.03, 9.12, 27.79], [-4.58, 9.63, 26.76], [-2.54, 8.62, 26.01], [-4.59, 9.64, 24.19], [-2.54, 8.63, 23.45], [-3.09, 10.17, 22.45], [-1.13, 9.19, 21.62]], "largest_force_eV_per_A": 0.07}, "run_times": ["structure search with the learned potential PET-MAD and D3 (146 atoms): 165 s on 16 vCPUs (Intel Xeon).", "r²SCAN+rVV10 relaxation of a slab in our DFT code, 3 runs (50 to 146 atoms): 47 to 563 s each on 16 vCPUs (Intel Xeon).", "r²SCAN+rVV10 single point of a slab in our DFT code, 3 runs (50 to 146 atoms): 39 to 449 s each on 16 vCPUs (Intel Xeon)."]}